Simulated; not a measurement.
{"material": "amorphous Y₀.₇Ta₀.₃O₁.₈ on 4H-SiC", "family": "amorphous insulators on GaN and silicon carbide", "design": {"channel": "4H-SiC", "host": "Y", "guest": "Ta", "share": 0.3, "nitrogen": 0}, "what": "band alignment of amorphous Y₀.₇Ta₀.₃O₁.₈ on 4H-SiC(0001)", "method": "The line-up is the mean of 10 stacks in r²SCAN, and the insulator's edges are the median of 6 vibrating cells in dielectric-dependent PBE0. All were quenched with the learned potential PET-MAD. The channel's edges are HSE06's, with spin–orbit coupling. The code is our DFT code, but for the channel's lattice and spin–orbit shift and the permittivity, which are VASP's. The interfaces are abrupt, with no interlayer. A stack has a gap if r²SCAN gives it over 0.3 eV at its one k-point. The others are averaged in, and the barriers are unsound if they are the majority. The optical permittivity is from r²SCAN in VASP.", "check_against_measurements": {"summary": "Barriers for holes were compared with 18 photoemission values from three groups, mostly of simple oxides on GaN. A change of insulator within one group's values was 0.63 eV off, against 1.03 eV for predicting no change, but among the metal oxides alone it was hardly better than predicting no change. Barriers for electrons failed the same check (1.6 eV off, no better than no change), and oxynitrides, the interface's own dipole and the other properties are unchecked.", "properties": {"barrier for holes": {"bar": "missed, with an error in a change of 0.63 eV, where 0.5 was allowed and predicting no change gives 1.03", "least_change_taken_as_resolved": "0.65 eV"}}, "failed": {"barrier for electrons": "an error in a change of 1.63 eV, against a bar of 0.50 and 1.60 for predicting no change"}}, "known_limit": "Against 12 measured cases on GaN and SiC, ten of this method's conduction edges were within about 0.8 eV, as often high as low. MgO's was about 3 eV too low, and that of an oxide of Al and Ti 1.5 eV too high. So a change in the barrier for electrons between insulators was no better than predicting none.", "caveats": ["By our own rule, a cell is partly crystallised if its cations' strongest Bragg peak is over half a perfect crystal's. Glassy ones have 0.15 to 0.4 of it, and some lie between.", "The hybrid's gaps of these glasses can miss those of real films by about 2 eV either way. Silica's is 9.9 eV against a measured 8.9 (Afanas'ev and Stesmans, 2000), and MgO's barriers on GaN are 2.3 eV for holes and 0.1 for electrons, against a measured 1.2 and 2.8 (Supardan and colleagues, 2019)."], "percent_of_stacks_with_a_gap": 100.0, "channel_gap_ev": 3.137, "values": {"electron_barrier_ev": 0.283, "hole_barrier_ev": 2.454, "insulator_gap_ev": 5.874, "density_g_cm3": 6.032, "optical_permittivity": 3.874}, "standard_errors_of_sampling": {"electron_barrier_ev": 0.14, "hole_barrier_ev": 0.116, "insulator_gap_ev": 0.14, "density_g_cm3": 0.019, "optical_permittivity": 0.015}, "partly_crystallised_but_counted_with_the_rest": {"stacks": "3 of 10", "cells_of_the_glass": "0 of 6"}, "definitions": "The barrier for holes is the channel's valence edge less the insulator's, and that for electrons is the insulator's conduction edge less the channel's. By our own rule, the glass's valence edge passes over one filled level for every 20 anions, which in oxides usually puts it 0.2 to 0.7 eV under the highest, and with nitrogen can put it further. Its conduction edge passes over up to as many empty levels that are spread over fewer than ten atoms.", "run_times": ["r²SCAN and HSE06 on the channel's crystal in our DFT code (8 atoms): 8 s on 16 vCPUs (Intel Xeon).", "melt, quench and vibrations of the glass with PET-MAD, 6 runs (101 atoms): 1,270 to 1,423 s each on 4 vCPUs (AMD EPYC).", "r²SCAN relaxation of the glass in our DFT code, 6 runs (101 atoms): 115 to 1,038 s each on 16 vCPUs (AMD EPYC, Intel Xeon).", "levels of the glass in our DFT code, once with HSE06 and twice with dielectric-dependent PBE0, 6 runs (101 atoms): 307 to 433 s each on 16 vCPUs (Intel Xeon).", "melt and quench of the insulator on the channel with PET-MAD, 10 runs (275 atoms): 508 to 1,639 s each on 16 vCPUs (AMD EPYC, Intel Xeon).", "r²SCAN relaxation of the stack in our DFT code, 10 runs (371 atoms): 217 to 518 s each on 16 vCPUs (Intel Xeon)."]}